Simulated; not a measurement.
{"formula": "Cu12Sb4S13", "space_group": "I-43m", "property": "relaxed structure and ground state", "method": {"name": "PBEsol", "program": "dft", "in_general": "The crystal is relaxed with density functional theory in a plane-wave PAW code, using PBEsol, a GGA functional, with spin. DFT starts from a learned potential's guess (PET-MAD or PET-OMat) where that lies near the starting structure, and from the starting structure too where the guess goes far. A few collinear magnetic orders are tried wherever a moment survives, and the relaxation keeps the starting symmetry unless such an order lowers it. All this is at 0 K, for perfectly ordered crystals, without zero-point energy, spin–orbit coupling, a Hubbard U or long-range dispersion forces."}, "values": {"volume_Å3_per_atom": 18.18, "density_g_per_cm3": 5.25, "formation_energy_eV_per_atom": -0.25, "band_gap_eV": 0.0, "magnetic_order": "none"}, "structure": {"cell": {"a": 10.178}, "sites": [["Cu", "12d", 0.25, 0.5, 0], ["Cu", "12e", 0.2222, 0, 0], ["Sb", "8c", 0.2245, 0.2245, 0.2245], ["S", "2a", 0, 0, 0], ["S", "24g", 0.1163, 0.1163, 0.6343]], "relaxed_in": "PBEsol", "starting_structure": "a measured one from the Crystallography Open Database", "before_relaxation": {"space_group": "I-43m", "cell": {"a": 10.329}, "sites": [["Cu", "12d", 0.25, 0.5, 0], ["Cu", "12e", 0.2178, 0, 0], ["Sb", "8c", 0.2313, 0.2313, 0.2313], ["S", "2a", 0, 0, 0], ["S", "24g", 0.116, 0.116, 0.6369]]}}, "measured": ["Measured at 295 K: a = 10.329 Å (Pfitzner et al., Acta Crystallographica B, 1997; COD 2101864). The relaxed volume is 4.3% smaller. In the measured cell, the relaxed fractional coordinates put every atom within 0.13 Å of its measured place."], "notes_on_the_results": {"notes": ["Relaxed Cu₁₂Sb₄S₁₃: space group I-43m, 29 atoms in the primitive cell, 18.18 Å³ per atom, 5.25 g/cm³", "Neighbours: Cu1 has 4 S at 2.26 Å [CuS₄ tetrahedron]. Cu2 has 3 S (2 at 2.22 and 1 at 2.26 Å) [distorted CuS₃ trigonal plane]. Sb has 3 S at 2.47 Å [SbS₃ trigonal pyramid]. S1 has 6 Cu at 2.26 Å. S2 has 3 Cu (1 at 2.22 and 2 at 2.26 Å) and 1 Sb at 2.47 Å. The shortest Cu–Cu distance is 3.20 Å and Cu–Sb 3.23 Å.", "Formation energy: −0.250 eV per atom, from fcc Cu (space group Fm-3m), rhombohedral Sb (space group R-3m) and orthorhombic S₈ (space group Fddd).", "Magnetism: no moments. No lower state came from starting with parallel or opposed spins.", "Band gap (PBEsol): none, so it is a metal. Its Fermi level lies about 0.1 eV below a gap of about 1.0 eV, with 2 holes between them for every 29 atoms. The density of states at the Fermi level, averaged over about 0.1 eV, is 0.83 per eV per atom."]}, "run_times": {"this_calculation": ["PBEsol single point, 7 runs (29 atoms): from 40 s (4×4×4 k-mesh, light settings) to 3.3 min (4×4×4 k-mesh, spin-polarised, light settings) on 4 vCPUs (Intel Xeon), summing to 13 min.", "PBEsol single point, 4 runs (spin-polarised, light settings): from 32 s to 68 s (both of those: 58 atoms, 32 k-points) on 16 vCPUs (AMD EPYC), summing to 3.2 min.", "PBEsol relaxation (29 atoms, 5×5×5 k-mesh, 5 steps): 38 s on 16 vCPUs (AMD EPYC).", "PBEsol single point with band energies (29 atoms, 5×5×5 k-mesh, bands at 29 k-points): 35 s on 16 vCPUs (AMD EPYC).", "Together these used 2.0 vCPU-hours."]}}